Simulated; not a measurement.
{"formula": "Ta2VS6", "space_group": "C2/m", "property": "one free layer's structure and bands, and the energy to peel it off the crystal", "method": {"name": "r²SCAN+rVV10", "program": "dft", "known_error": "Layers with moments or a Hubbard U are all but untested against measurement, and in our tests of r²SCAN+rVV10 on others its exfoliation energies lay within the wide scatter of measurements for three crystals and 35% under the one measurement for a fourth, and of gapless layers only graphene has been compared, whose work function it put 0.3 eV too low."}, "notes": ["The layer's values leave out spin–orbit coupling.", "The free layer keeps the order of spins that it has within the crystal, and no other was tried.", "r²SCAN can give a metal moments that the real one lacks, so the layer's may be false, and so may the bands that it has with them.", "The crystal's spins or orbitals distort it. The bulk structure given here averages that out, but the layer keeps it, and its strain and contacts are counted from the distorted crystal.", "The shortest contact between the crystal's layers is S–S.", "The layer was relaxed with about 14 Å of vacuum between its images, keeping its symmetry, and wasn't tested for distortions or unstable vibrations. Its cell is converged to about 0.3% by its stress, with any steps made between relaxations in fixed cells.", "The space group and the ground state are the bulk crystal's, as are the sizes of the errors in the later notes, though their warnings about the method hold for the layer too.", "The remaining notes are on the crystal's structure and ground state.", "Without a U, r²SCAN+rVV10 can turn an insulating sulfide or selenide with moments into a metal, as r²SCAN did GaV₄S₈ in our tests, though most such metals had no gap in HSE06 either.", "r²SCAN+rVV10 can give a metal moments that are too large, or that the real one lacks, and can choose the wrong order."], "caution": "Some of these results are doubtful; see the notes after them.", "structure": {"free_layer": {"layer_group_in_its_standard_setting": "c2/m11", "cell": {"a": 6.815, "b": 8.991, "gamma": 100.85}, "columns": ["element", "x", "y", "height_Å", "moment_within_its_sphere_μB"], "atoms": [["Ta", 0.3255, 0.3087, -0.1, 0.0], ["Ta", 0.8255, 0.3087, -0.1, 0.0], ["Ta", 0.1745, 0.6913, 0.1, 0.0], ["Ta", 0.6745, 0.6913, 0.1, 0.0], ["V", 0.0, 0.0, 0.0, 1.8], ["V", 0.5, 0.0, 0.0, -1.8], ["S", 0.2758, 0.103, -1.529, 0.0], ["S", 0.7758, 0.103, -1.529, 0.0], ["S", 0.4454, 0.7793, -1.461, 0.0], ["S", 0.9454, 0.7793, -1.461, 0.0], ["S", 0.1107, 0.4455, -1.402, -0.01], ["S", 0.6107, 0.4455, -1.402, 0.01], ["S", 0.3893, 0.5545, 1.402, 0.01], ["S", 0.8893, 0.5545, 1.402, -0.01], ["S", 0.0546, 0.2207, 1.461, 0.0], ["S", 0.5546, 0.2207, 1.461, 0.0], ["S", 0.2242, 0.897, 1.529, 0.0], ["S", 0.7242, 0.897, 1.529, 0.0]], "relaxed_in": "r²SCAN+rVV10"}, "bulk_crystal": {"cell": {"a": 15.62, "b": 3.401, "c": 7.135, "beta": 107.85}, "sites": [["Ta", "4i", 0.3484, 0, 0.6828], ["V", "2a", 0, 0, 0], ["S", "4i", 0.1634, 0, 0.0817], ["S", "4i", 0.1718, 0, 0.5768], ["S", "4i", 0.5034, 0, 0.754]], "relaxed_in": "r²SCAN+rVV10", "starting_structure": "a calculated one from the Alexandria database"}}, "values": {"exfoliation_energy_meV_per_Å2": 20.1, "exfoliation_energy_meV_per_atom": 67, "exfoliation_energy_from_a_better_stacking_meV_per_Å2": 21.9, "layer_band_gap_eV": 0.0, "layer_states_at_fermi_level_per_eV_per_atom": 0.31, "layer_work_function_eV": 5.64, "layer_magnetic_order": "antiferromagnetic", "layer_thickness_between_outermost_nuclei_Å": 3.06, "layer_strain_when_freed_percent": {"least": 0.1, "greatest": 0.2}, "layer_spacing_in_the_crystal_Å": 6.02, "shortest_contact_between_layers_Å": 3.59}, "ground_state": {"method": "r²SCAN+rVV10", "program": "dft", "energy_above_hull_meV_per_atom": 0, "magnetic_order": "antiferromagnetic"}, "notes_on_the_results": {"notes": ["By an estimate from runs of rigid layers, the crystal would gain 1.8 meV/Å² by sliding its layers to another stacking.", "The cell given is the layer's magnetic one, with 2 times the area of its chemical cell.", "The remaining notes are on the crystal's structure and ground state.", "In its magnetic order, a distortion shifts atoms by up to 0.01 Å, which is averaged out in the structure that is given."]}, "run_times": {"this_property": ["r²SCAN+rVV10 single point, 11 runs (18 atoms, spin-polarised): from 29 s (56 k-points, cell with vacuum) to 1.8 min (616 k-points) on 16 vCPUs (AMD EPYC), summing to 15 min.", "r²SCAN+rVV10 relaxation in a fixed cell, 5 runs (18 atoms, 56 k-points, spin-polarised, cell with vacuum): from 46 s (5 steps) to 60 s (6 steps) on 16 vCPUs (AMD EPYC), summing to 4.2 min.", "r²SCAN+rVV10 single point with band energies (18 atoms, 56 k-points, bands at 138 k-points, spin-polarised, cell with vacuum): 58 s on 16 vCPUs (AMD EPYC).", "Together these used 5.5 vCPU-hours."]}}